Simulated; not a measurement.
{"material": "amorphous Ca₀.₉Pr₀.₁O₁.₀₅ on GaN", "family": "amorphous insulators on GaN and silicon carbide", "design": {"channel": "GaN", "host": "Ca", "guest": "Pr", "share": 0.1, "nitrogen": 0}, "what": "one cell of amorphous Ca₀.₉Pr₀.₁O₁.₀₅", "formula": "Ca50Pr6O59", "method": "Quenched from the melt with the learned potential PET-MAD, which also gave the vibrations, and relaxed with its cell in r²SCAN (our DFT code). The gap with vibrations is from one snapshot, so its difference from the gap at rest is noisy. A gap is at Γ. It passes over one filled level for every 20 anions, and up to as many empty ones that are spread over fewer than ten atoms. Our DFT code is version 0.2.0, and VASP is version 6.6.1, in our patched build r10. PET-MAD gives forces in two ways, as the gradient of its energy and by a quicker direct prediction, which needn't agree with it. This cell was quenched with the gradient, and the glasses in the method's own check against measurements with the direct forces. The optical permittivity is from r²SCAN in VASP.", "check_against_measurements": {"summary": "Barriers for holes were compared with 18 photoemission values from three groups, mostly of simple oxides on GaN. A change of insulator within one group's values was 0.63 eV off, against 1.03 eV for predicting no change, but among the metal oxides alone it was hardly better than predicting no change. Barriers for electrons failed the same check (1.6 eV off, no better than no change), and oxynitrides, the interface's own dipole and the other properties are unchecked.", "properties": {"barrier for holes": {"bar": "missed, with an error in a change of 0.63 eV, where 0.5 was allowed and predicting no change gives 1.03", "least_change_taken_as_resolved": "0.65 eV"}}, "failed": {"barrier for electrons": "an error in a change of 1.63 eV, against a bar of 0.50 and 1.60 for predicting no change"}}, "known_limit": "Against 12 measured cases on GaN and SiC, ten of this method's conduction edges were within about 0.8 eV, as often high as low. MgO's was about 3 eV too low, and that of an oxide of Al and Ti 1.5 eV too high. So a change in the barrier for electrons between insulators was no better than predicting none. Where our DFT code holds a lanthanide's 4f shell in the core, it uses pslibrary's PAW files with an added f projector. That projector was set by agreement with VASP, so a repeat in VASP isn't wholly independent.", "caveats": ["The learned potential treated Pr as La. DFT has Pr with its 4f shell in the core, so the edges leave out any 4f levels.", "By our own rule, a cell is partly crystallised if its cations' strongest Bragg peak is over half a perfect crystal's. Glassy ones have 0.15 to 0.4 of it, and some lie between.", "The hybrid's gaps of these glasses can miss those of real films by about 2 eV either way. Silica's is 9.9 eV against a measured 8.9 (Afanas'ev and Stesmans, 2000), and MgO's barriers on GaN are 2.3 eV for holes and 0.1 for electrons, against a measured 1.2 and 2.8 (Supardan and colleagues, 2019)."], "quench_ps": 13.8, "partly_crystallised": false, "density_g_cm3": 3.468, "optical_permittivity_zz": 3.524, "gap_ev": {"r2scan": 3.049, "hse06": 3.973, "dielectric_dependent_pbe0": 4.976, "dielectric_dependent_pbe0_with_vibrations": 4.399}, "cations": {"Ca": {"anions_around": 5.36, "median_bond_angstrom": 2.359}, "Pr": {"anions_around": 6.167, "median_bond_angstrom": 2.43}}, "largest_force_left_ev_angstrom": 0.094, "structure_from_learned_potential": {"lattice_angstrom": [[12.319, 0.0, 0.0], [0.0, 12.319, 0.0], [0.0, 0.0, 12.319]], "sites_fractional": [["Ca", 0.4765, 0.4586, 0.7178], ["Ca", 0.3442, 0.9979, 0.5069], ["Ca", 0.0306, 0.0484, 0.2288], ["Ca", 0.0375, 0.1959, 0.4315], ["Ca", 0.3598, 0.982, 0.2244], ["O", 0.8876, 0.2298, 0.5243], ["O", 0.4003, 0.3699, 0.4061], ["O", 0.702, 0.942, 0.0142], ["Ca", 0.7286, 0.6279, 0.5097], ["Ca", 0.2097, 0.8978, 0.7144], ["O", 0.557, 0.6074, 0.5978], ["O", 0.4186, 0.1184, 0.387], ["Ca", 0.9543, 0.3835, 0.2002], ["O", 0.3543, 0.1116, 0.6512], ["O", 0.6284, 0.0543, 0.795], ["O", 0.0888, 0.6613, 0.0512], ["O", 0.8863, 0.8024, 0.9125], ["O", 0.8515, 0.5168, 0.12], ["O", 0.3132, 0.3691, 0.69], ["Ca", 0.4307, 0.7465, 0.1706], ["O", 0.87, 0.6253, 0.3433], ["Ca", 0.7046, 0.7563, 0.9919], ["Ca", 0.1919, 0.5103, 0.0801], ["Ca", 0.7873, 0.9871, 0.8623], ["Ca", 0.9165, 0.6216, 0.9833], ["Ca", 0.3016, 0.997, 0.9298], ["Ca", 0.1911, 0.2001, 0.6624], ["O", 0.9955, 0.566, 0.8273], ["Pr", 0.8441, 0.828, 0.3399], ["Ca", 0.6416, 0.65, 0.7528], ["O", 0.3889, 0.2963, 0.176], ["Ca", 0.5186, 0.7755, 0.4191], ["Ca", 0.6552, 0.9258, 0.1855], ["O", 0.0467, 0.8031, 0.6956], ["O", 0.0279, 0.8579, 0.2066], ["O", 0.4067, 0.1503, 0.9639], ["O", 0.1014, 0.4879, 0.2478], ["Ca", 0.9861, 0.5391, 0.4526], ["O", 0.9004, 0.308, 0.0448], ["Ca", 0.1691, 0.4819, 0.7659], ["O", 0.6625, 0.1941, 0.4102], ["Ca", 0.9917, 0.9478, 0.5922], ["O", 0.0943, 0.5059, 0.5967], ["Ca", 0.4802, 0.0004, 0.7144], ["Ca", 0.0402, 0.9917, 0.8635], ["O", 0.8146, 0.3147, 0.7858], ["O", 0.8586, 0.0054, 0.6992], ["O", 0.5986, 0.4438, 0.1105], ["O", 0.7502, 0.7557, 0.6524], ["Ca", 0.3927, 0.6989, 0.6641], ["Ca", 0.2887, 0.2375, 0.3274], ["O", 0.841, 0.4983, 0.5641], ["Pr", 0.713, 0.5867, 0.2394], ["O", 0.5387, 0.7209, 0.0285], ["O", 0.5157, 0.925, 0.5499], ["O", 0.7381, 0.5897, 0.8997], ["Ca", 0.896, 0.722, 0.7475], ["Ca", 0.1342, 0.864, 0.3751], ["O", 0.918, 0.0634, 0.9815], ["Pr", 0.0393, 0.2609, 0.9241], ["O", 0.6018, 0.1149, 0.164], ["O", 0.1638, 0.8768, 0.9168], ["Pr", 0.7571, 0.4102, 0.9726], ["O", 0.2324, 0.8605, 0.5391], ["O", 0.3558, 0.8893, 0.0623], ["Ca", 0.5211, 0.2837, 0.0439], ["Ca", 0.9355, 0.4401, 0.7046], ["O", 0.3556, 0.58, 0.0935], ["Ca", 0.1535, 0.6852, 0.5867], ["Ca", 0.581, 0.0243, 0.4077], ["Ca", 0.1054, 0.7162, 0.8642], ["O", 0.3195, 0.6012, 0.5191], ["O", 0.2088, 0.1026, 0.218], ["O", 0.378, 0.8811, 0.7925], ["Ca", 0.4379, 0.4701, 0.2164], ["O", 0.5031, 0.3722, 0.8781], ["O", 0.6597, 0.4762, 0.3903], ["Ca", 0.1782, 0.8218, 0.1003], ["Ca", 0.3879, 0.753, 0.9183], ["Ca", 0.0131, 0.6528, 0.2283], ["Ca", 0.8942, 0.8901, 0.0769], ["O", 0.6791, 0.2241, 0.9739], ["O", 0.1994, 0.362, 0.9628], ["O", 0.2395, 0.6608, 0.7597], ["Ca", 0.2663, 0.6474, 0.3499], ["O", 0.7847, 0.7648, 0.1597], ["O", 0.1642, 0.1252, 0.9318], ["O", 0.0915, 0.0533, 0.6955], ["O", 0.5088, 0.8967, 0.2876], ["O", 0.0891, 0.6916, 0.4063], ["O", 0.5741, 0.325, 0.6311], ["O", 0.8283, 0.9969, 0.2233], ["Ca", 0.9144, 0.1814, 0.6926], ["Ca", 0.5356, 0.2362, 0.2907], ["Ca", 0.7102, 0.9267, 0.6178], ["Ca", 0.5068, 0.547, 0.9784], ["O", 0.4741, 0.6233, 0.8134], ["O", 0.0123, 0.0097, 0.4127], ["O", 0.9412, 0.2108, 0.2686], ["O", 0.7528, 0.9535, 0.4476], ["O", 0.6825, 0.737, 0.369], ["O", 0.453, 0.6289, 0.3146], ["O", 0.0597, 0.3043, 0.748], ["Ca", 0.431, 0.2468, 0.547], ["Ca", 0.2447, 0.4281, 0.5238], ["O", 0.2714, 0.8133, 0.2675], ["Pr", 0.7971, 0.1511, 0.1066], ["Ca", 0.2631, 0.2062, 0.0746], ["Ca", 0.343, 0.2831, 0.853], ["Ca", 0.568, 0.058, 0.9785], ["Ca", 0.6431, 0.244, 0.7895], ["Ca", 0.4884, 0.5199, 0.4567], ["Ca", 0.8252, 0.1083, 0.3885], ["Pr", 0.7265, 0.3456, 0.5141], ["O", 0.1968, 0.2509, 0.4861]]}, "structure_after_r2scan": {"lattice_angstrom": [[12.401, -0.032, 0.383], [-0.032, 11.845, 0.315], [0.383, 0.315, 12.386]], "sites_fractional": [["Ca", 0.385, 0.5019, 0.7543], ["Ca", 0.3626, 0.9955, 0.4447], ["Ca", 0.0857, 0.0416, 0.247], ["Ca", 0.062, 0.1604, 0.4543], ["Ca", 0.4211, 0.0903, 0.2089], ["O", 0.9017, 0.2454, 0.5008], ["O", 0.3872, 0.4117, 0.4113], ["O", 0.6783, 0.965, 0.9955], ["Ca", 0.7589, 0.6556, 0.4933], ["Ca", 0.1959, 0.9377, 0.6521], ["O", 0.584, 0.6776, 0.5606], ["O", 0.455, 0.154, 0.3845], ["Ca", 0.984, 0.3527, 0.1842], ["O", 0.3177, 0.0884, 0.5988], ["O", 0.5458, 0.0938, 0.8056], ["O", 0.106, 0.6456, 0.0695], ["O", 0.9179, 0.7704, 0.9043], ["O", 0.8513, 0.4939, 0.1531], ["O", 0.2691, 0.3619, 0.712], ["Ca", 0.4278, 0.7589, 0.1679], ["O", 0.9435, 0.7196, 0.4424], ["Ca", 0.7306, 0.7689, 0.9581], ["Ca", 0.226, 0.5107, 0.0247], ["Ca", 0.7294, 0.0869, 0.8384], ["Ca", 0.9318, 0.6275, 0.0424], ["Ca", 0.2666, 0.9864, 0.9164], ["Ca", 0.1723, 0.2007, 0.6705], ["O", 0.9391, 0.4974, 0.891], ["Pr", 0.8715, 0.8506, 0.3116], ["Ca", 0.659, 0.6149, 0.7198], ["O", 0.3992, 0.3091, 0.1864], ["Ca", 0.5525, 0.7875, 0.4076], ["Ca", 0.6617, 0.8719, 0.1686], ["O", 0.0593, 0.7993, 0.7048], ["O", 0.0385, 0.8708, 0.1989], ["O", 0.375, 0.1429, 0.015], ["O", 0.1754, 0.4154, 0.2036], ["Ca", 0.9835, 0.5414, 0.508], ["O", 0.8992, 0.2714, 0.0555], ["Ca", 0.1166, 0.4457, 0.8085], ["O", 0.6908, 0.2159, 0.3906], ["Ca", 0.9321, 0.8982, 0.5664], ["O", 0.0469, 0.539, 0.6675], ["Ca", 0.4449, 0.0127, 0.6902], ["Ca", 0.9673, 0.9404, 0.8021], ["O", 0.7599, 0.2683, 0.7128], ["O", 0.8199, 0.9924, 0.7106], ["O", 0.598, 0.4479, 0.1253], ["O", 0.7844, 0.7498, 0.6597], ["Ca", 0.4364, 0.7519, 0.6455], ["Ca", 0.2761, 0.2905, 0.3348], ["O", 0.8147, 0.5094, 0.6027], ["Pr", 0.6927, 0.5919, 0.2237], ["O", 0.5966, 0.7151, 0.0879], ["O", 0.5147, 0.9234, 0.5445], ["O", 0.7157, 0.5835, 0.8926], ["Ca", 0.9093, 0.6624, 0.7541], ["Ca", 0.1151, 0.8058, 0.3896], ["O", 0.9024, 0.0543, 0.9382], ["Pr", 0.0317, 0.2018, 0.9252], ["O", 0.5912, 0.1571, 0.166], ["O", 0.1152, 0.8936, 0.9556], ["Pr", 0.7806, 0.4188, 0.9973], ["O", 0.2543, 0.8293, 0.5092], ["O", 0.3666, 0.8735, 0.027], ["Ca", 0.518, 0.2885, 0.0413], ["Ca", 0.8852, 0.4072, 0.7366], ["O", 0.3748, 0.604, 0.0649], ["Ca", 0.1752, 0.6722, 0.6315], ["Ca", 0.6162, 0.0477, 0.368], ["Ca", 0.1025, 0.7317, 0.8798], ["O", 0.3478, 0.5982, 0.5896], ["O", 0.2455, 0.1126, 0.2668], ["O", 0.3332, 0.8757, 0.7696], ["Ca", 0.4186, 0.4933, 0.2165], ["O", 0.4634, 0.3888, 0.8859], ["O", 0.6816, 0.4937, 0.3972], ["Ca", 0.1863, 0.81, 0.1091], ["Ca", 0.3636, 0.7333, 0.9037], ["Ca", 0.1351, 0.5855, 0.2546], ["Ca", 0.9455, 0.893, 0.0443], ["O", 0.6838, 0.2556, 0.9483], ["O", 0.1747, 0.3351, 0.9689], ["O", 0.233, 0.6002, 0.8416], ["Ca", 0.3182, 0.6719, 0.4142], ["O", 0.8219, 0.7637, 0.1246], ["O", 0.1904, 0.1295, 0.8404], ["O", 0.0504, 0.0512, 0.6327], ["O", 0.5005, 0.9187, 0.2768], ["O", 0.1525, 0.5895, 0.4419], ["O", 0.5458, 0.3614, 0.6087], ["O", 0.7805, 0.0078, 0.2332], ["Ca", 0.9027, 0.1617, 0.6614], ["Ca", 0.5649, 0.2943, 0.2892], ["Ca", 0.6927, 0.9049, 0.6159], ["Ca", 0.5403, 0.5651, 0.9765], ["O", 0.4934, 0.657, 0.8016], ["O", 0.0174, 0.9703, 0.4067], ["O", 0.9988, 0.195, 0.277], ["O", 0.7821, 0.952, 0.4635], ["O", 0.7076, 0.7517, 0.3307], ["O", 0.4782, 0.6402, 0.3208], ["O", 0.0125, 0.2785, 0.7602], ["Ca", 0.4128, 0.2559, 0.5331], ["Ca", 0.2384, 0.4456, 0.541], ["O", 0.2458, 0.7364, 0.2628], ["Pr", 0.7626, 0.1275, 0.0823], ["Ca", 0.2504, 0.2495, 0.1168], ["Ca", 0.3183, 0.2611, 0.869], ["Ca", 0.504, 0.011, 0.9733], ["Ca", 0.589, 0.2886, 0.7802], ["Ca", 0.514, 0.5196, 0.4851], ["Ca", 0.8472, 0.1247, 0.3736], ["Pr", 0.7301, 0.3427, 0.5236], ["O", 0.1881, 0.2782, 0.4962]]}, "run_times": ["r²SCAN and HSE06 on the channel's crystal in our DFT code (4 atoms): 11 s on 16 vCPUs (Intel Xeon).", "melt and quench of the insulator on the channel with PET-MAD, 10 runs (292 atoms): 1,113 to 1,655 s each on 16 vCPUs (AMD EPYC).", "r²SCAN relaxation of the stack in our DFT code, 10 runs (382 atoms): 579 to 1,709 s each on 16 vCPUs (Intel Xeon).", "melt, quench and vibrations of the glass with PET-MAD, on its energy's gradient, 6 runs (115 atoms): 2,747 to 2,853 s each on 4 vCPUs (AMD EPYC).", "r²SCAN relaxation of the glass in our DFT code, 6 runs (115 atoms): 248 to 615 s each on 16 vCPUs (AMD EPYC, Intel Xeon).", "levels of the glass in our DFT code, once with HSE06 and twice with dielectric-dependent PBE0, 6 runs (115 atoms): 526 to 1,314 s each on 16 vCPUs (Intel Xeon)."]}